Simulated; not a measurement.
{"material": "amorphous SiO₂/largely crystalline HfO₂ with an oxide layer of 75% Ta and 25% P", "family": "dipole layers between amorphous silica and largely crystalline hafnia", "design": {"dopant": "Ta", "codopant": "P", "share": 25}, "added_cations_1e14_per_cm2": {"P": 1.81, "Ta": 5.44}, "method": "Learned potentials made this structure. NEP89 quenched the two films, and PET-MAD relaxed them, and then, with every mass set to 25 u, melted the middle of the stack at 5000 K, held it at 3200 K for 4.5 ps, cooled it to 1400 K in 9 ps and then to 100 K, and relaxed it. r²SCAN at 500 eV (PAW, Γ point, dipole correction) then relaxed it for up to 12 steps, towards 0.12 eV/Å. Atoms tagged 0 stayed where the potentials put them, and those tagged 2 moved as one body. The undoped stacks' and crystalline oxides' values were calculated beforehand in the DFT code, with the same PAW files. A threshold shift is the vacuum step of a blank, which is the same stack with a layer of HfO₂, less this stack's. In trials with P alone, no chain of bonds joined the silica to the hafnia in 3 of 16 cells. The shift of such a cell is that of two separate faces with the oxide between them, and not of a bonded gate stack.", "check_against_measurements": "This method missed its check: for six elements, differences between mean shifts were 0.32 V off, where 0.25 was allowed and predicting no change gives 0.44. That supports a large change's direction, and not its size. The other quantities are unchecked.", "limits": "There is no silicon channel, gate metal or fixed charge, and the layer was put at the interface by hand. The potentials have no explicit long-range electrostatics. PET-MAD's energies favour large dipoles more than r²SCAN's do, so it probably exaggerates differences between layers. The slab's free faces can set its gap. The melt's height is fixed by an assumed volume for each oxide, which the added thickness mostly repeats.", "note": "This is one small glass. Its step scatters from glass to glass by 0.6 to 1.2 V, depending on the layer, so only the mean of many is a prediction. A state's shares are as the DFT code divides it among the atoms, and another division would give other shares.", "zero_of_the_shifts": "The blank only adds HfO₂ to HfO₂, which should shift nothing, yet its vacuum step lies 0.26 ± 0.05 V from that of the stack with no layer, for an unknown cause. So the zero of these shifts is unsure by about that much, and those from the blank were mostly more negative than the measured ones. This layer's mean shift is negative from the blank and positive from the stack with no layer, so the calculation doesn't show which way it moves a threshold.", "threshold_shift_of_all_cells_V": {"mean": -0.209, "standard_error": 0.077, "cells": 125, "mean_from_the_stack_with_no_layer": 0.042}, "r2SCAN": {"vacuum_step_hafnia_less_silica_eV": -1.055, "slab_gap_eV": 3.721, "highest_filled_state_shares": {"O": 0.96, "Si": 0.0, "Hf": 0.03, "Ta": 0.01, "P": 0.0}, "lowest_empty_state_shares": {"O": 0.35, "Si": 0.01, "Hf": 0.05, "Ta": 0.59, "P": 0.0}, "threshold_shift_V": -0.315, "largest_force_left_eV_per_angstrom": 1.374, "dopants": {"P": {"effective_coordination_number": 3.84, "oxygen_bond_angstrom": 1.532, "share_of_its_oxygens_on_Si": 0.25, "share_of_its_oxygens_on_Hf": 0.5}, "Ta": {"effective_coordination_number": 5.16, "oxygen_bond_angstrom": 1.95, "share_of_its_oxygens_on_Si": 0.24, "share_of_its_oxygens_on_Hf": 0.69}}, "Si_O_Si_bridges": 42, "oxygens_on_one_Si": 11, "O_O_bonds": 0}, "structure_from_the_learned_potentials": {"cell_angstrom": [10.5, 10.5, 30.0], "elements": "O O Si O O O O Si Si O O Si O O O Si O O Si Si Si O O Si O O O Si O O Si Si O O O O O Si Si O O O Si Si O O Si O O Si O O O O O O O O O Si O Si Si O O O O Si Si O O Si Hf O O O Hf Hf O O O Hf O Hf O Hf Hf O O Hf Hf O O O O Hf O O O O Hf Hf O Hf Hf O O O O O O O O O Hf Hf Hf Hf O O O O O Hf O O Hf O O O O Hf O O O Hf Hf O O O Hf O O O O O Ta O Ta O O O P O O O O O P O Ta O Ta Ta O Ta O O O O O O", "tags": "1000101110101100011011011111001100111011010100010001010111100101000010001122121211112122222221222112121221121122111212221221111111121222112212211111111111111111111111111111", "positions_angstrom": [[9.618, 2.169, 11.122], [0.514, 7.755, 8.088], [7.578, 5.099, 6.127], [5.448, 2.96, 7.481], [9.928, 10.106, 11.036], [6.96, 9.418, 5.91], [8.458, 5.6, 11.802], [9.214, 2.224, 12.713], [2.674, 0.492, 9.544], [1.35, 4.02, 5.542], [3.619, 8.762, 13.388], [0.034, 3.964, 6.527], [1.268, 1.25, 9.873], [8.822, 6.525, 16.131], [3.249, 5.728, 5.773], [6.077, 6.374, 8.38], [7.47, 6.648, 5.553], [9.57, 6.218, 9.5], [10.196, 0.976, 10.179], [3.808, 7.034, 6.537], [4.396, 3.534, 11.486], [7.68, 1.731, 12.903], [5.039, 7.69, 5.708], [8.472, 9.498, 11.431], [0.504, 4.956, 11.712], [7.366, 10.366, 10.595], [5.578, 4.307, 12.36], [5.668, 5.031, 13.819], [6.71, 7.757, 7.814], [0.316, 5.029, 7.718], [6.296, 9.923, 9.496], [3.318, 7.199, 13.573], [4.504, 6.445, 7.911], [2.979, 3.756, 7.614], [0.373, 3.582, 19.023], [3.18, 10.342, 10.938], [2.056, 9.304, 17.681], [4.164, 3.02, 8.438], [9.74, 5.146, 12.684], [8.084, 9.653, 12.993], [4.05, 3.232, 5.29], [1.785, 6.037, 9.774], [5.555, 2.891, 5.874], [7.134, 0.359, 13.596], [9.461, 0.794, 8.721], [3.743, 1.508, 8.846], [9.966, 0.881, 7.191], [8.366, 8.007, 10.928], [0.534, 10.145, 6.879], [2.902, 4.169, 6.022], [2.411, 9.718, 8.618], [6.74, 6.255, 9.882], [6.595, 4.036, 5.362], [7.029, 5.773, 14.506], [0.008, 2.388, 6.914], [5.124, 9.003, 9.754], [4.61, 6.248, 13.76], [3.02, 4.379, 11.581], [2.377, 6.762, 12.324], [0.559, 6.25, 8.729], [9.084, 4.483, 5.961], [8.28, 6.471, 10.445], [1.488, 8.949, 7.532], [4.692, 3.637, 9.863], [8.576, 0.774, 6.381], [6.12, 1.372, 5.699], [6.996, 5.216, 7.662], [7.029, 0.372, 6.636], [1.95, 5.541, 11.342], [2.605, 8.134, 6.646], [6.599, 0.377, 8.26], [6.583, 7.89, 6.189], [1.521, 5.48, 19.248], [2.856, 9.159, 20.876], [6.426, 5.574, 24.702], [1.507, 0.326, 22.896], [6.885, 2.136, 19.385], [2.618, 9.073, 23.178], [8.052, 3.882, 19.193], [9.283, 3.824, 22.698], [5.481, 3.791, 18.795], [6.824, 5.549, 19.321], [1.961, 0.903, 16.044], [4.189, 3.798, 20.572], [3.983, 2.076, 24.666], [3.451, 0.227, 17.195], [0.031, 0.322, 24.283], [4.037, 0.327, 22.702], [9.232, 2.076, 24.658], [2.62, 2.076, 23.187], [7.868, 5.573, 23.174], [9.23, 5.578, 24.654], [6.427, 9.069, 24.703], [0.16, 2.096, 20.994], [1.174, 2.074, 24.71], [5.282, 0.32, 24.287], [4.034, 3.823, 22.703], [2.761, 3.719, 19.098], [8.614, 1.062, 18.826], [6.753, 3.821, 22.895], [4.255, 7.175, 20.511], [5.281, 7.321, 24.28], [5.584, 0.105, 13.259], [5.281, 3.822, 24.288], [7.869, 2.073, 23.18], [8.105, 5.608, 21.046], [7.86, 7.262, 19.061], [1.504, 3.824, 22.897], [5.409, 5.45, 20.829], [0.086, 5.577, 20.626], [9.281, 7.322, 22.691], [6.754, 0.322, 22.893], [6.914, 2.283, 17.177], [5.324, 6.874, 18.772], [9.466, 3.841, 20.598], [0.029, 3.824, 24.286], [6.237, 8.679, 18.276], [2.618, 5.575, 23.18], [1.173, 5.576, 24.704], [9.285, 0.327, 22.695], [0.122, 9.031, 20.769], [4.032, 7.321, 22.696], [6.426, 2.07, 24.706], [4.507, 0.216, 20.55], [2.772, 2.176, 21.116], [0.402, 8.914, 15.042], [9.477, 0.296, 20.585], [2.696, 7.199, 19.223], [2.815, 5.456, 20.992], [3.842, 5.07, 16.662], [1.395, 5.767, 16.888], [0.029, 7.323, 24.278], [8.191, 9.18, 21.019], [1.5, 7.324, 22.886], [3.984, 9.072, 24.653], [7.868, 9.072, 23.172], [0.167, 6.998, 15.502], [0.735, 0.374, 19.286], [6.752, 7.323, 22.885], [1.175, 9.07, 24.703], [9.274, 7.41, 20.502], [9.233, 9.074, 24.648], [3.982, 5.576, 24.658], [8.105, 2.034, 21.076], [2.478, 6.769, 15.026], [9.353, 3.712, 13.309], [3.763, 0.158, 12.663], [0.253, 7.395, 18.905], [1.536, 2.11, 19.641], [4.842, 9.411, 17.088], [6.872, 5.147, 16.98], [10.194, 6.205, 13.832], [2.548, 5.293, 15.872], [5.991, 0.323, 19.066], [5.348, 8.865, 20.339], [5.462, 3.845, 14.912], [7.928, 9.472, 17.43], [4.157, 2.029, 12.059], [7.286, 6.294, 15.994], [5.362, 2.104, 20.803], [8.158, 0.686, 16.885], [7.312, 0.457, 15.183], [1.517, 8.814, 19.371], [0.703, 0.287, 14.864], [2.123, 4.242, 14.937], [5.362, 3.515, 16.778], [3.224, 0.878, 19.076], [2.197, 0.489, 13.571], [10.17, 1.242, 13.576], [4.267, 2.092, 16.751], [9.864, 0.832, 16.203], [6.522, 7.527, 16.331]]}, "structure_after_r2SCAN": {"cell_angstrom": [10.5, 10.5, 30.0], "elements": "O O Si O O O O Si Si O O Si O O O Si O O Si Si Si O O Si O O O Si O O Si Si O O O O O Si Si O O O Si Si O O Si O O Si O O O O O O O O O Si O Si Si O O O O Si Si O O Si Hf O O O Hf Hf O O O Hf O Hf O Hf Hf O O Hf Hf O O O O Hf O O O O Hf Hf O Hf Hf O O O O O O O O O Hf Hf Hf Hf O O O O O Hf O O Hf O O O O Hf O O O Hf Hf O O O Hf O O O O O Ta O Ta O O O P O O O O O P O Ta O Ta Ta O Ta O O O O O O", "tags": "1000101110101100011011011111001100111011010100010001010111100101000010001122121211112122222221222112121221121122111212221221111111121222112212211111111111111111111111111111", "positions_angstrom": [[9.695, 2.335, 10.981], [0.514, 7.755, 8.088], [7.578, 5.099, 6.127], [5.448, 2.96, 7.481], [9.931, 10.203, 11.024], [6.96, 9.418, 5.91], [8.475, 5.618, 11.774], [9.396, 2.374, 12.598], [2.668, 0.504, 9.549], [1.35, 4.02, 5.542], [3.702, 9.086, 13.289], [0.034, 3.964, 6.527], [1.265, 1.294, 9.745], [8.494, 6.906, 15.912], [3.249, 5.728, 5.773], [6.077, 6.374, 8.38], [7.47, 6.648, 5.553], [9.555, 6.227, 9.46], [10.219, 1.044, 10.136], [3.808, 7.034, 6.537], [4.346, 3.746, 11.435], [7.869, 1.825, 12.776], [5.039, 7.69, 5.708], [8.517, 9.509, 11.407], [0.537, 5.239, 11.758], [7.382, 10.276, 10.526], [5.666, 4.523, 12.033], [5.673, 5.366, 13.414], [6.71, 7.757, 7.814], [0.316, 5.029, 7.718], [6.237, 9.952, 9.496], [3.334, 7.528, 13.316], [4.504, 6.445, 7.911], [2.979, 3.756, 7.614], [0.047, 3.938, 18.347], [2.998, 10.564, 11.077], [1.662, 9.692, 16.824], [4.164, 3.02, 8.438], [9.76, 5.317, 12.733], [8.11, 9.741, 12.955], [4.05, 3.232, 5.29], [1.813, 6.091, 9.705], [5.555, 2.891, 5.874], [7.087, 0.501, 13.264], [9.461, 0.794, 8.721], [3.743, 1.508, 8.846], [9.966, 0.881, 7.191], [8.482, 8.006, 10.969], [0.534, 10.145, 6.879], [2.902, 4.169, 6.022], [2.411, 9.718, 8.618], [6.746, 6.308, 9.883], [6.595, 4.036, 5.362], [6.978, 6.1, 14.138], [0.008, 2.388, 6.914], [4.976, 9.173, 9.777], [4.613, 6.558, 13.316], [3.07, 4.701, 11.578], [2.375, 7.185, 12.059], [0.559, 6.25, 8.729], [9.084, 4.483, 5.961], [8.299, 6.498, 10.436], [1.488, 8.949, 7.532], [4.627, 3.685, 9.831], [8.576, 0.774, 6.381], [6.12, 1.372, 5.699], [6.996, 5.216, 7.662], [7.029, 0.372, 6.636], [1.955, 5.802, 11.309], [2.605, 8.134, 6.646], [6.599, 0.377, 8.26], [6.583, 7.89, 6.189], [1.246, 5.732, 18.556], [2.468, 9.511, 20.172], [6.019, 5.904, 24.051], [1.1, 0.656, 22.245], [6.524, 2.461, 18.863], [2.211, 9.403, 22.527], [7.701, 4.205, 18.621], [8.877, 4.154, 22.047], [5.146, 4.1, 18.283], [6.427, 5.858, 18.778], [1.212, 1.698, 16.367], [3.808, 4.104, 19.965], [3.577, 2.406, 24.015], [3.195, 0.615, 16.445], [-0.375, 0.653, 23.632], [3.63, 0.657, 22.051], [8.826, 2.406, 24.006], [2.214, 2.406, 22.536], [7.461, 5.903, 22.523], [8.824, 5.909, 24.002], [6.02, 9.399, 24.052], [-0.185, 2.406, 20.217], [0.768, 2.404, 24.059], [4.876, 0.65, 23.636], [3.628, 4.153, 22.052], [2.454, 4.032, 18.422], [8.279, 1.398, 18.288], [6.346, 4.151, 22.244], [3.837, 7.523, 19.886], [4.874, 7.651, 23.63], [5.652, 0.329, 12.467], [4.875, 4.152, 23.637], [7.463, 2.403, 22.529], [7.747, 5.936, 20.43], [7.469, 7.56, 18.464], [1.097, 4.154, 22.246], [4.995, 5.787, 20.268], [-0.307, 6.007, 19.792], [8.875, 7.653, 22.04], [6.347, 0.652, 22.242], [6.581, 2.626, 16.687], [4.935, 7.208, 18.211], [9.15, 4.17, 19.94], [-0.378, 4.154, 23.635], [5.892, 9.004, 17.77], [2.211, 5.906, 22.529], [0.767, 5.906, 24.053], [8.879, 0.658, 22.044], [-0.22, 9.246, 19.993], [3.625, 7.651, 22.045], [6.02, 2.4, 24.056], [4.112, 0.548, 19.909], [2.351, 2.489, 20.407], [0.029, 9.266, 14.726], [9.17, 0.596, 19.957], [2.29, 7.559, 18.563], [2.423, 5.776, 20.326], [3.635, 5.346, 16.219], [1.222, 6.029, 16.39], [-0.378, 7.653, 23.627], [7.845, 9.51, 20.372], [1.094, 7.654, 22.235], [3.577, 9.402, 24.002], [7.461, 9.402, 22.521], [-0.156, 7.46, 15.521], [0.391, 0.619, 18.634], [6.345, 7.653, 22.234], [0.769, 9.4, 24.052], [8.88, 7.728, 19.846], [8.826, 9.404, 23.997], [3.575, 5.906, 24.007], [7.769, 2.373, 20.478], [2.506, 7.122, 14.726], [9.453, 3.826, 13.279], [3.755, 0.434, 12.71], [-0.098, 7.879, 17.833], [1.208, 2.395, 18.814], [4.51, 9.731, 16.599], [6.541, 5.507, 16.556], [10.076, 6.4, 13.882], [2.395, 5.648, 15.371], [5.685, 0.656, 18.5], [4.982, 9.195, 19.793], [5.354, 4.196, 14.472], [7.624, 9.724, 16.98], [3.973, 2.34, 12.173], [7.029, 6.657, 15.616], [4.98, 2.422, 20.245], [7.694, 0.949, 16.411], [6.645, 0.697, 14.806], [1.173, 9.204, 18.576], [0.564, 0.617, 14.926], [2.038, 4.64, 14.385], [5.064, 3.864, 16.291], [2.931, 1.174, 18.39], [2.605, 0.588, 14.375], [10.55, 1.437, 13.299], [4.016, 2.418, 16.045], [9.318, 1.166, 15.608], [6.178, 7.856, 15.804]]}, "run_times": ["melt and quench of 2 cells with the learned potential PET-MAD, 64 runs (172 atoms): 3,131 to 8,071 s each on 4 vCPUs (AMD EPYC).", "r²SCAN relaxation, 128 runs (172 atoms): 114 to 1,486 s each on 16 vCPUs (AMD EPYC, Intel Xeon).", "HSE06 single point, 4 runs (172 atoms): 612 to 1,026 s each on 16 vCPUs (AMD EPYC, Intel Xeon)."]}